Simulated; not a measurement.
{"formula": "Na2SnTeO6", "space_group": "P2_1/c", "property": "Mössbauer parameters", "of": {"nucleus": "119Sn"}, "method": {"name": "r²SCAN", "program": "dft", "known_error": "In our tests its isomer shifts missed 27 measured ones by 0.12 mm/s on average, and its splittings were typically a quarter off, and too large for tin(II)."}, "notes": ["The parameters are for atoms at rest. Velocities are for the γ ray of 23.87 keV. The splitting has the sign of eQVzz, for the excited level's tabulated quadrupole moment Q of −132 mb (Stone, IAEA, INDC(NDS)-0833, 2021).", "The isomer shift is against CaSnO₃ or SnO₂, from the density at the nucleus by a straight line that is fitted to the measured shifts of 27 sites. How well it ranks similar crystals hasn't been tested.", "Spin–orbit coupling is left out, which can move the gradients at and beside Sn and Te. In our tests it moved some heavy elements' by next to nothing, and Bi's in Bi₂Se₃ by over half.", "Where the asymmetry is near 1, the signs and Vzz's axis say little.", "The remaining notes are on the crystal's structure and ground state.", "A real form can lie above another if it is made at high pressure or temperature. DFT can also misrank two forms, as r²SCAN puts rutile above anatase, and hcp Co above bcc.", "The gap of an oxide of Zn, Cd, In or tetravalent Sn in r²SCAN is often half the real one."], "structure": {"cell": {"a": 5.405, "b": 5.483, "c": 9.41, "beta": 125.07}, "sites": [["Na", "4e", 0.2406, 0.0409, 0.7498], ["Sn", "2a", 0, 0, 0], ["Te", "2d", 0.5, 0, 0.5], ["O", "4e", 0.1664, 0.1966, 0.4547], ["O", "4e", 0.2601, 0.7131, 0.4526], ["O", "4e", 0.3487, 0.0251, 0.2589]], "relaxed_in": "r²SCAN", "starting_structure": "a measured one from the Crystallography Open Database"}, "values": {"sites": {"Sn": {"isomer_shift_mm_per_s": -0.02, "quadrupole_splitting_mm_per_s": 0.14, "Vzz_1e21_V_per_m2": -1.43, "asymmetry": 0.97, "Vzz_axis": "at 42° to its shortest bond (to O)"}}}, "ground_state": {"method": "r²SCAN", "program": "dft", "energy_above_hull_meV_per_atom": 43, "magnetic_order": "none"}, "notes_on_the_results": {"notes": ["By Löwdin's projections, Sn's valence shell holds 0.78 s and 1.49 p electrons, of which the p orbital along the axis of Vzz holds 0.50 electrons, and the two across it 0.49 each on average. These counts move charge from anions to cations, so they compare only between sites with like neighbours, and to about 0.03 electron. In our tests an imbalance of under 0.2 electron followed the gradient poorly. In a few test crystals an s electron was worth about +3.6 mm/s of shift, and a p electron −0.4.", "The remaining notes are on the crystal's structure and ground state.", "The crystal lies 43 meV per atom above another structure of this formula, one from our own calculations in space group R3."]}, "run_times": {"this_property": ["r²SCAN single point with electric field gradients (20 atoms, 200 k-points): 7 s on 16 vCPUs (AMD EPYC).", "r²SCAN single point (20 atoms, 200 k-points): 12 s on 16 vCPUs (AMD EPYC).", "Together these used 5.1 vCPU-minutes."]}}